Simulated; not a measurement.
{"formula": "K2CoPd2O6", "space_group": "C2/m", "property": "effective masses", "method": {"name": "r²SCAN+U without spin–orbit coupling or phonons, as the bare bands' conductivity masses, averaged over each edge's carriers at 300 K", "program": "The DFT code and BoltzTraP2 26.3.1"}, "notes": ["A carrier's mass is the harmonic mean over directions.", "The distance to the next band is the least at one k-point, among the states within 0.1 eV of the edge.", "A density-of-states mass is that of one band with both spins which would hold as many carriers.", "The moments are held in their order, which a real crystal may have lost at 300 K. Another order, even of nearly the same energy, can halve or double a heavy mass.", "These masses can depend strongly on the U, and with the same U two codes differed by a quarter in one of our tests. Real carriers in such a crystal may hop as small polarons, which are left out.", "Coordinates of k are in the reciprocal axes of the conventional cell.", "The remaining notes are on the crystal's structure and ground state.", "In our tests on oxides, the gap in r²SCAN with a U missed measured ones by 0.5 eV on average, and was about as often too wide as too narrow.", "r²SCAN+U can choose the wrong magnetic order, or give one to a crystal that really has none."], "caution": "Some of these results are doubtful; see the notes after them.", "structure": {"cell": {"a": 5.321, "b": 9.266, "c": 6.297, "beta": 105.81}, "sites": [["K", "4g", 0, 0.1644, 0], ["Co", "2c", 0, 0, 0.5], ["Pd", "4h", 0, 0.334, 0.5], ["O", "4i", 0.2894, 0, 0.3301], ["O", "8j", 0.2256, 0.1725, 0.6684]], "relaxed_in": "r²SCAN+U (U = 2.3 eV on Co)", "starting_structure": "a calculated one from the Alexandria database"}, "values": {"electron_mass_mₑ": 2.1, "electron_masses_by_direction_mₑ": {"at 20° from a": 1.3, "along b": 1.8, "at 10° from [101]": 7.5}, "electron_density_of_states_mass_mₑ": 3.6, "effective_density_of_conduction_states_at_300_K_per_cm3": 1.7e+20, "conduction_bottom_at": "near k = (0.65, 0, −0.38)", "distance_to_the_next_conduction_band_of_its_spin_eV": 0.42, "distance_to_the_conduction_bottom_of_the_other_spin_eV": 0.01, "hole_mass_mₑ": 14, "hole_masses_by_direction_mₑ": {"along a": 8.3, "along b": 21, "normal to the ab plane": 24}, "hole_density_of_states_mass_mₑ": 9.8, "effective_density_of_valence_states_at_300_K_per_cm3": 7.6e+20, "valence_top_at": "zone-boundary point k = (0, 1, 0.5)", "distance_to_the_next_valence_band_of_its_spin_eV": 0.01, "distance_to_the_valence_top_of_the_other_spin_eV": 0.06}, "ground_state": {"method": "r²SCAN+U", "program": "dft", "energy_above_hull_meV_per_atom": 0, "magnetic_order": "ferromagnetic", "kind_of_order_is_decided_in_this_method": false}, "notes_on_the_results": {"notes": ["HSE06 puts the valence top at Γ, so the holes' masses may differ from these.", "The remaining notes are on the crystal's structure and ground state.", "The magnetic order is undecided, since the lowest states are too close to rank with confidence."], "on_the_method": {"known_error": "We have no test on magnets or on bands as narrow as its holes', whose masses depend strongly on the functional and the U, and whose real carriers often hop as small polarons."}}, "run_times": {"this_property": ["r²SCAN+U single point with band energies, 6 runs (11 atoms, 240 k-points, spin-polarised): from 14 s (bands at 114 k-points) to 51 s (bands at 284 k-points) on 16 vCPUs (Intel Xeon), summing to 3.5 min.", "BoltzTraP2, band interpolation and Boltzmann transport (11 atoms, 8 bands, 621 irreducible k-points): 11 s on 4 vCPUs (AMD EPYC).", "Together these used 56 vCPU-minutes."]}}